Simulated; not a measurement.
{"formula": "Ba4Rh3C5", "space_group": "C2/m", "property": "Bader charges", "method": {"name": "r²SCAN, with Bader's analysis of the density", "program": "our DFT code", "known_error": "In our tests on over 100 crystals, our DFT code's and VASP's mean charges of an element differed by 0.01 e in the median, and by about 0.3 e at most, in perchlorates, where our DFT code's match a calculation with all the electrons."}, "notes": ["Sites are numbered by element in the order of the structure's list, and are given only where an element's atoms differ by 0.05 e or more.", "A Bader charge is not an oxidation state: in a salt it's usually smaller, and in an alloy it also counts how the atoms share the space.", "Our own script averages the atoms' charges, and gives any maximum of the density on a bond between two like atoms of a non-metal or metalloid to those atoms.", "Electrons between the atoms, as in an electride, count as an atom's unless the density has a maximum there."], "values": {"mean_charges_e": {"Ba": 1.33, "Rh": -0.37, "C": -0.84}, "charges_of_unlike_sites_e": {"Ba1": 1.36, "Ba2": 1.3, "Rh1": -0.28, "Rh2": -0.42, "C1": -0.92, "C2": -0.74, "C3": -0.9}, "mean_basin_volumes_Å3": {"Ba": 27.1, "Rh": 24.0, "C": 15.1}}, "structure": {"cell": {"a": 11.973, "b": 4.136, "c": 10.933, "beta": 109.01}, "sites": [["Ba", "4i", 0.0949, 0, 0.3922], ["Ba", "4i", 0.2505, 0, 0.8448], ["Rh", "2a", 0, 0, 0], ["Rh", "4i", 0.4616, 0, 0.1609], ["C", "2b", 0, 0.5, 0], ["C", "4i", 0.3397, 0, 0.3891], ["C", "4i", 0.399, 0, 0.3102]], "relaxed_in": "r²SCAN", "starting_structure": "a calculated one from the Alexandria database"}, "ground_state": {"method": "r²SCAN", "program": "our DFT code", "energy_above_hull_meV_per_atom": 0, "magnetic_order": "none"}, "run_times": {"this_property": ["Our DFT code, r²SCAN single point with Bader charges (12 atoms, 400 k-points): 19 s on 16 vCPUs (AMD EPYC)."]}}